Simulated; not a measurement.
{"formula": "C10H9F3N2O", "space_group": "P2_1", "property": "refractive index and optical absorption", "method": {"name": "r²SCAN+rVV10 by independent particles, moved to HSE06's gap, without excitons, local fields, phonons or spin–orbit coupling", "program": "dft", "known_error": "In our tests on three crystals of molecules or rare-gas atoms the refractive index was 6 to 9% too high, partly because their relaxed cells are denser than the measured ones."}, "notes": ["Local fields, which are strong in a molecule or a molecular ion, would lower the index most along its bonds, and can halve the birefringence, though they hardly changed a carbonate's.", "The onsets rest on HSE06's gap, which is too narrow in such crystals, and leave out excitons, which lower a real edge and so take back much of that error, or reverse it. In our two tests, that gap lay 0.3 and 0.4 eV above the measured edge of absorption.", "Coordinates of k are in the reciprocal axes of the conventional cell.", "The remaining notes are on the crystal's structure and ground state.", "In a crystal of molecules, the gap in r²SCAN+rVV10 was typically 35 to 45% narrower than by G₀W₀ in our tests."], "values": {"refractive_index_at_long_wavelengths": 1.74, "electronic_permittivity": 3.04, "refractive_index_at_589_nm": 1.81, "refractive_index_at_589_nm_by_polarisation": {"at 35° from a": 1.59, "along b": 1.7, "at 15° from c": 2.1}, "birefringence_at_long_wavelengths": 0.397, "birefringence_at_589_nm": 0.505, "abbe_number": 14, "onset_of_direct_absorption_at_1_per_μm_eV": 3.87, "onset_above_band_gap_eV": 0.01, "onset_of_direct_absorption_at_10_per_μm_eV": 3.88, "direct_absorption_at_589_nm_per_μm": 0, "efficiency_of_an_ideal_solar_cell_0.5_μm_thick_by_direct_absorption_percent": 0.1}, "structure": {"cell": {"a": 9.002, "b": 5.303, "c": 10.361, "beta": 110.46}, "sites": [["C", "2a", 0.1515, 0, 0.0376], ["C", "2a", 0.1627, 0.9438, 0.9104], ["C", "2a", 0.1985, 0.6981, 0.4013], ["C", "2a", 0.2063, 0.7826, 0.6481], ["C", "2a", 0.2361, 0.2015, 0.1144], ["C", "2a", 0.2596, 0.088, 0.8584], ["C", "2a", 0.2749, 0.0184, 0.7284], ["C", "2a", 0.2978, 0.7739, 0.5487], ["C", "2a", 0.3308, 0.3489, 0.0627], ["C", "2a", 0.3436, 0.2924, 0.9364], ["H", "2a", 0.077, 0.8848, 0.0763], ["H", "2a", 0.0791, 0.8052, 0.5936], ["H", "2a", 0.0964, 0.7856, 0.8517], ["H", "2a", 0.2299, 0.2428, 0.2148], ["H", "2a", 0.2241, 0.6124, 0.7107], ["H", "2a", 0.3959, 0.5069, 0.1222], ["H", "2a", 0.4071, 0.4604, 0.6358], ["H", "2a", 0.4217, 0.4032, 0.8991], ["H", "2a", 0.4372, 0.0698, 0.515], ["O", "2a", 0.4325, 0.6173, 0.5952], ["N", "2a", 0.3433, 0.0339, 0.5458], ["N", "2a", 0.3509, 0.1508, 0.6668], ["F", "2a", 0.0694, 0.844, 0.3471], ["F", "2a", 0.1482, 0.4582, 0.3956], ["F", "2a", 0.2852, 0.7155, 0.3191]], "relaxed_in": "r²SCAN+rVV10", "starting_structure": "a measured one from the Crystallography Open Database"}, "ground_state": {"method": "r²SCAN+rVV10", "program": "dft", "energy_above_hull_meV_per_atom": 319, "magnetic_order": "none"}, "notes_on_the_results": {"notes": ["Every transition is moved up by 0.82 eV, which makes the least direct gap 3.87 eV, as in HSE06. That is also its band gap, to within 0.02 eV.", "The transition across r²SCAN+rVV10's least direct gap, at the zone-boundary point k = (0, 0, 0.5), is allowed: its Kane energy 2|p|²/m is 1.40 eV, as a mean over polarisations. That is summed over the 2 transitions within about 0.03 eV of the lowest.", "Some polarisation reaches 1 per μm at 3.87 eV, and each has done so by 4.79 eV. But they don't all reach it at once until 5.02 eV.", "Up to 11 eV, the mean ε₂, smoothed by 0.1 eV, has 7 peaks, of which the lowest in energy and the most prominent are 7.2 at 4.0 eV, 2.2 at 5.1 eV, 2.9 at 6.2 eV and 1.6 at 6.8 eV.", "The remaining notes are on the crystal's structure and ground state.", "Its volume ends 5% smaller than in the measured structure from which it began. The calculation leaves out thermal and zero-point expansion."]}, "run_times": {"this_property": ["HSE06 single point with band energies (50 atoms, 12 k-points, bands at 7 k-points): 79 s on 16 vCPUs (Intel Xeon).", "r²SCAN+rVV10 single point with independent-particle optics (50 atoms, 36 k-points, 18-point k-mesh for the optics, 202 bands, k·p interpolation between the k-points): 42 s on 16 vCPUs (Intel Xeon).", "r²SCAN+rVV10 single point with independent-particle optics (50 atoms, 36 k-points, 1 k-point for the optics, 69 empty bands): 43 s on 16 vCPUs (Intel Xeon).", "Together these used 44 vCPU-minutes."]}}